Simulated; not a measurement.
{"formula": "LiF", "space_group": "Fm-3m", "property": "the volume at which its energy is least, and the bulk modulus", "method": {"name": "AFQMC on the volume, starting from the crystal as relaxed in r²SCAN", "program": "Our DFT code; VASP 6.6.1", "by_quantity": ["bulk modulus: AFQMC, under hydrostatic pressure; in a supercell of 8 atoms, carried to the infinite crystal by the RPA", "volume: AFQMC; in a supercell of 8 atoms, carried to the infinite crystal by the RPA"], "in_general": "Auxiliary-field quantum Monte Carlo (AFQMC), without a constraint, in a supercell of up to 168 electrons, carried to the infinite crystal by Hartree–Fock and the random-phase approximation (RPA). It takes three volumes, without vibrations. For twelve simple crystals its volumes lay 0.9% above the measurements in Goldzak et al. (2022) on average, and r²SCAN's 1.2%. Its bulk moduli missed by 2% (at most 8%), and r²SCAN's by 3%. Our DFT code does the random walk, with harder atomic datasets than a ground state's, at their own cutoff. VASP gives Hartree–Fock and the RPA. Our own scripts choose the supercells, extrapolate in the basis and the k-mesh, and add the parts.", "caveats": ["Our DFT code calculated the energy by auxiliary-field quantum Monte Carlo (AFQMC) at 7.18, 7.94 and 8.77 Å³ per atom, in a supercell of 8 atoms at one k-point, with a basis made from PBEsol's orbitals. VASP carried it to the infinite crystal by the random-phase approximation (RPA) on Hartree–Fock orbitals.", "The errors are judged from the walk's noise, and from our tests on other crystals against measurements and in larger supercells."]}, "notes": ["Our DFT code calculated the energy by auxiliary-field quantum Monte Carlo (AFQMC) at 7.18, 7.94 and 8.77 Å³ per atom, in a supercell of 8 atoms at one k-point, with a basis made from PBEsol's orbitals. VASP carried it to the infinite crystal by the random-phase approximation (RPA) on Hartree–Fock orbitals.", "The errors are judged from the walk's noise, and from our tests on other crystals against measurements and in larger supercells. The curve's shape is r²SCAN's: the volume takes only its slope from AFQMC, and the bulk modulus its curvature too."], "structure": {"cell": {"a": 3.99}, "sites": [["Li", "4a", 0, 0, 0], ["F", "4b", 0.5, 0.5, 0.5]], "relaxed_in": "r²SCAN", "starting_structure": "a measured one from the Crystallography Open Database"}, "values": {"volume_by_AFQMC_in_Å³_per_atom": 7.99, "correction_by_AFQMC_to_the_volume_in_%": 0.6, "bulk_modulus_by_AFQMC_in_GPa": 70}, "notes_on_the_results": {"notes": ["Volume by AFQMC: 7.99 ± 0.11 Å³ per atom, with the atoms at rest, which is 0.6% larger than r²SCAN's 7.94. That makes a = 3.998 ± 0.018 Å. The difference is no more than the error, so it doesn't settle which volume is the larger.", "Bulk modulus by AFQMC: 70 ± 8 GPa, at that volume. On the same path r²SCAN gives 77 GPa, at its own volume.", "From the smallest volume to the largest, AFQMC's energy changes by −7 meV per atom, and r²SCAN's by −3. Of AFQMC's, Hartree–Fock gives −6, the RPA's correlation 14 and the walk −15.", "Found in the same way, and set against r²SCAN's, the volume with Hartree–Fock alone is about the same, and with the RPA on Hartree–Fock orbitals it is about 1% smaller."], "on_the_method": {"uncertainty_of_the_calculation": {"bulk modulus": "8.0 GPa", "volume": "0.11 Å³ per atom"}}}, "run_times": {"this_calculation": ["Our DFT code, PBEsol ground state (2 atoms, 252 k-points): 3 s on 4 vCPUs (Intel Xeon).", "Our DFT code, r²SCAN relaxation in a fixed cell, 3 runs (2 atoms, 13×13×13 k-mesh, 1 step): 2 to 9 s each on 4 vCPUs (Intel Xeon), summing to 19 s.", "Our DFT code, free-projection AFQMC energy with its PBEsol orbitals, 3 runs (8 atoms, 1 k-point, 32 correlated electrons, 104 orbitals): from 60 s (statistical error of 0.5 meV per atom) to 84 s (statistical error of 0.6 meV per atom) on 16 vCPUs (Intel Xeon), summing to 3.8 min."]}}